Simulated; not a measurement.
{"formula": "PbWO4", "space_group": "P2_1/c", "property": "Bader charges", "method": {"name": "r²SCAN, with Bader's analysis of the density", "program": "our DFT code", "known_error": "In our tests on over 100 crystals, our DFT code's and VASP's mean charges of an element differed by 0.01 e in the median, and by about 0.3 e at most, in perchlorates, where our DFT code's match a calculation with all the electrons."}, "notes": ["Sites are numbered by element in the order of the structure's list, and are given only where an element's atoms differ by 0.05 e or more.", "A Bader charge is not an oxidation state: in a salt it's usually smaller, and in an alloy it also counts how the atoms share the space.", "Our own script averages the atoms' charges, and gives any maximum of the density on a bond between two like atoms of a non-metal or metalloid to those atoms.", "The values leave out spin–orbit coupling.", "The remaining notes are on the crystal's structure and ground state.", "In a wide-gap oxide of Ti, V, Nb, Ta, Mo or W, the gap in r²SCAN is typically 0 to 15% below the measured edge of absorption, by our tests.", "With spin–orbit coupling a gap in r²SCAN is usually too narrow, so it needn't be nearer the real one than the gap without."], "structure": {"cell": {"a": 5.628, "b": 4.973, "c": 13.663, "beta": 107.93}, "sites": [["Pb", "4e", 0.1742, 0.1951, 0.1507], ["W", "4e", 0.3835, 0.2486, 0.4229], ["O", "4e", 0.0889, 0.1135, 0.353], ["O", "4e", 0.2722, 0.5416, 0.4829], ["O", "4e", 0.396, 0.0566, 0.5621], ["O", "4e", 0.4556, 0.1083, 0.814]], "relaxed_in": "r²SCAN", "starting_structure": "a measured one from the Crystallography Open Database"}, "values": {"mean_charges_e": {"Pb": 1.54, "W": 3.06, "O": -1.15}, "charges_of_unlike_sites_e": {"O1": -1.08, "O2": -1.2, "O3": -1.21, "O4": -1.11}, "mean_basin_volumes_Å3": {"Pb": 22.0, "W": 9.1, "O": 15.0}}, "ground_state": {"method": "r²SCAN", "program": "our DFT code", "energy_above_hull_meV_per_atom": 0, "magnetic_order": "none"}, "run_times": {"this_property": ["Our DFT code, r²SCAN single point with Bader charges (24 atoms, 100 k-points): 16 s on 16 vCPUs (AMD EPYC)."]}}